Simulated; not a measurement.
{"formula": "La12GaSi5", "space_group": "Immm", "property": "optical response and colour of a metal", "method": {"name": "r²SCAN", "program": "dft", "known_error": "In our tests on 21 metals, its reflectance near 633 nm missed the measured one by 4 percentage points in the median, but by 19 to 28 in copper, TiN and AuAl₂, and in an earlier test by 38 in VN."}, "notes": ["The spectrum is that of independent particles, without local fields or spin–orbit coupling. The free electrons' damping isn't calculated, but taken as 0.1 eV. The transitions between bands are smeared by 0.1 eV, and their lifetimes, which would smooth peaks and dips, are left out.", "A reflectance is a flat surface's at normal incidence, and the colour is that of its mirror reflection in daylight. They and ε are means over polarisations. The film is free-standing and has that mean ε, and the sunlight is AM1.5G. The sphere is far smaller than the wavelength, and a value for a range is a mean over photon energy.", "r²SCAN misplaces the f levels of La, so the transitions from or to them are unreliable.", "The lowest plasmon is taken as the first energy at which ε₁ rises through zero with an ε₂ under 2, or under 5 if that zero is sharp. The strongest peak of energy loss can lie far higher. Over 8 eV ε₁ often grazes zero, so the plasmon can be many eV wide, and another zero could have counted. Its energy hasn't been tested against measurement."], "structure": {"cell": {"a": 9.924, "b": 10.327, "c": 10.572}, "sites": [["La", "8l", 0, 0.198, 0.2564], ["La", "8m", 0.2874, 0, 0.1766], ["La", "8n", 0.2378, 0.3237, 0], ["Ga", "2a", 0, 0, 0], ["Si", "2c", 0.5, 0.5, 0], ["Si", "4h", 0, 0.38, 0.5], ["Si", "4j", 0.5, 0, 0.3879]], "relaxed_in": "r²SCAN", "starting_structure": "a calculated one from the Alexandria database"}, "values": {"unscreened_plasma_energy_of_free_electrons_eV": 1.55, "least_unscreened_plasma_energy_over_polarisations_eV": 1.36, "polarisation_of_plasmon_and_onset": "along c", "lowest_plasmon_eV": 12.21, "interband_onset_eV": null, "reflectance_percent": {"450 nm": 53, "550 nm": 56, "633 nm": 57, "650 nm": 58}, "permittivity_at_633_nm": {"ε1": -2.8, "ε2": 21}, "interband_ε2": {"0.5 eV": 67, "0.75 eV": 47, "1 eV": 36, "1.25 eV": 34, "1.5 eV": 28, "2 eV": 21, "3 eV": 12, "5 eV": 6.9}, "plasmonic_quality_−ε1/ε2_at_633_nm": 0.13, "colour_CIELAB": {"L*": 80, "a*": -1, "b*": 3, "C*": 3}, "sunlight_absorbed_by_an_opaque_piece_percent": 42, "daylight_through_a_10_nm_film_percent": 23, "width_of_hyperbolic_range_eV": 0.0, "absorption_of_a_small_sphere_in_water_um2_per_um3": {"400 to 700 nm": 17, "700 to 1350 nm": 4.6}, "mean_interband_ε2_from_800_to_2500_nm": 40}, "ground_state": {"method": "r²SCAN", "program": "dft", "energy_above_hull_meV_per_atom": 38, "magnetic_order": "none"}, "notes_on_the_results": {"notes": ["The free electrons' plasma energy is 1.55 eV (1.4 along a, 1.6 along b and 1.7 along c). The plasmon is given for light polarised along c, where the crystal conducts best. That polarisation's ε₁ first rises through zero at 0.95 eV, but with an ε₂ of 38 that is too damped to count as a plasmon. The lowest zero that is sharp, or has little loss, is the plasmon at 12.21 eV.", "For light polarised along c, the ε₂ of the transitions between bands is already over 1 at 0.3 eV, the lowest energy that is looked at, so no onset is given. A clear window, in which it stays under 1 just above the plasmon, is looked for only where the plasmon lies under 5 eV.", "At 633 nm, depending on the polarisation, it reflects 59% along a, 57% along b and 56% along c, a contrast of 2 points by the unrounded values.", "The absorption of a small sphere of it in water has no strong, clear peak between 0.5 and 5 eV, but rises to 76 μm² per μm³ by 5 eV. The sphere's plasmon needs ε₁ near −3.5 and a small ε₂.", "From 1.13 eV to 1.77 eV, ε₁ is negative for one polarisation and positive for another, and that is the widest of several such stretches. But to count as hyperbolic it has to be larger in size than ε₂ in both, and no such range is 0.05 eV wide. Within that stretch it comes nearest at 1.55 eV, where ε is 5.8 + 30i along a, −0.17 + 28i along b and −4.7 + 25i along c."]}, "run_times": {"this_property": ["r²SCAN single point with independent-particle optics (18 atoms, 108 k-points, 374 bands, k·p interpolation between the k-points): 1.7 min on 16 vCPUs (AMD EPYC)."]}}